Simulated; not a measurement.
{"formula": "KCu2(SO4)2(OH)2", "space_group": "C2/m", "property": "surface energy and band edges", "of": {"face": "(2 0 -1)", "termination": "O, with SO at 1.35 Å and H at 1.72 Å beneath it as cut"}, "method": {"name": "r²SCAN on a slab, with HSE06 for the band edges that are marked so", "program": "dft", "known_error": "Magnets with a gap are untested, and on ten faces of other crystals ionisation energies were on average 0.8 eV too low in r²SCAN and 0.4 eV off in HSE06, and up to 1.7 and 1.1 too low."}, "notes": ["The slab was started in the crystal's magnetic order, and no other was tried at the face.", "The band edges are the crystal's own, and leave out the face's states in the gap.", "The moments are sizes, for each element's outermost atoms, however deep those lie. Each is within a sphere whose radius is about 0.4 of its atom's shortest bond, so a change in that bond at the face changes the value by that alone.", "The cut isn't flat, but goes round some atoms.", "The cut breaks 9.4 Cu–O (2.45 to 2.48 Å) and 9.4 K–O (2.78 to 2.92 Å) bonds per nm², for the two new faces together.", "The slab's atoms weren't shaken in DFT, so any distortion that orders the orbitals at the face may have been missed. In our tests with a U on six faces whose ions have a choice of orbitals, shaking lowered two surface energies, by 12 and 23%.", "The slab is bare and stoichiometric. A learned potential (PET-OMat) chose its cut and starting positions, from which r²SCAN relaxed it, with its middle held. A reconstruction may have been missed.", "The remaining notes are on the crystal's structure and ground state.", "r²SCAN can choose the wrong magnetic order, or give one to a crystal that really has none."], "caution": "The crystal's structure or ground state is in some doubt; see the notes after the results.", "values": {"surface_energy_J_per_m2": 0.36, "ionisation_energy_eV": 8.33, "electron_affinity_eV": 7.62, "ionisation_energy_hse06_eV": 9.74, "electron_affinity_hse06_eV": 7.53, "gap_at_face_eV": 0.47, "filled_surface_states_above_valence_top_eV": 0.23, "tensile_surface_stress_averaged_over_directions_N_per_m": -0.1, "outer_atoms_move_out_from_slab_middle_A": {"O": -0.29}, "moment_within_spheres_of_topmost_atoms_μB": {"Cu": {"least": 0.01, "greatest": 0.64}}, "their_moment_within_spheres_in_the_crystal_μB": {"Cu": {"least": 0, "greatest": 0.66}}}, "structure": {"cell": {"a": 9.189, "b": 6.198, "c": 7.855, "beta": 119.87}, "sites": [["K", "2a", 0, 0, 0], ["Cu", "4f", 0.25, 0.25, 0.5], ["H", "4i", 0.2057, 0, 0.6951], ["S", "4i", 0.425, 0, 0.2125], ["O", "4i", 0.1683, 0, 0.5552], ["O", "4i", 0.3182, 0, 0.0008], ["O", "4i", 0.3271, 0, 0.3138], ["O", "8j", 0.0343, 0.3013, 0.2696]], "relaxed_in": "r²SCAN", "starting_structure": "a calculated one from the Materials Project", "slab": {"atoms": 170, "thickness_A": 22.8, "surface_cell": {"a": 7.59, "b": 11.4, "gamma": 78.7}}}, "ground_state": {"method": "r²SCAN", "program": "dft", "energy_above_hull_meV_per_atom": 33, "magnetic_order": "antiferromagnetic"}, "notes_on_the_results": {"notes": ["The remaining notes are on the crystal's structure and ground state.", "In its magnetic order, a distortion strains the crystal by up to 2.1% and shifts atoms by up to 0.08 Å, which is averaged out in the structure that is given.", "Without a U, the gap in r²SCAN of a compound with moments on an open d shell can be several times too narrow."]}, "run_times": {"this_property": ["The learned potential PET-OMat, first guess at the structure, which DFT may not use (34 atoms): 12 s on 4 vCPUs (Intel Xeon).", "The learned potential PET-OMat, screening and relaxations of candidate slabs, 6 runs: from 10 s (at most 96 atoms) to 19 min (at most 200 atoms, 8 faces) on 16 vCPUs, summing to 40 min.", "r²SCAN relaxation in a fixed cell, 5 runs (spin-polarised, cell with vacuum): from 4.2 min (68 atoms, 15 k-points, 11 steps) to 17 min (136 atoms, 4 k-points, 27 steps) on 16 vCPUs (Intel Xeon), summing to 41 min.", "r²SCAN single point, 10 runs (spin-polarised): from 48 s (68 atoms, 6 k-points, cell with vacuum) to 7.7 min (170 atoms, 12 k-points, cell with vacuum) on 16 vCPUs (Intel Xeon), summing to 33 min.", "r²SCAN single point with band energies, 4 runs (spin-polarised): from 27 s (34 atoms, 24 k-points, bands at 1 k-point) to 22 min (170 atoms, 12 k-points, bands at 17 k-points, cell with vacuum) on 16 vCPUs (Intel Xeon), summing to 30 min.", "HSE06 single point with band energies (34 atoms, 24 k-points, bands at 4 k-points, spin-polarised): 4.5 min on 16 vCPUs (Intel Xeon).", "HSE06 single point, 2 runs (6 k-points, spin-polarised, cell with vacuum): 11 min (68 atoms) and 22 min (102 atoms) on 16 vCPUs (Intel Xeon).", "Together these used 48 vCPU-hours.", "These runs were for 3 cuts of its faces together."]}}